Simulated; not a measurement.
{"formula": "SrYIO6", "space_group": "P-31c", "property": "Bader charges", "method": {"name": "r²SCAN, with Bader's analysis of the density", "program": "our DFT code", "known_error": "In our tests on over 100 crystals, our DFT code's and VASP's mean charges of an element differed by 0.01 e in the median, and by about 0.3 e at most, in perchlorates, where our DFT code's match a calculation with all the electrons."}, "notes": ["A Bader charge is not an oxidation state: in a salt it's usually smaller, and in an alloy it also counts how the atoms share the space.", "Our own script averages the atoms' charges, and gives any maximum of the density on a bond between two like atoms of a non-metal or metalloid to those atoms.", "The values leave out spin–orbit coupling.", "The remaining notes are on the crystal's structure and ground state.", "The gap in r²SCAN is typically 20 to 30% too narrow, by our tests."], "structure": {"cell": {"a": 5.61, "c": 10.104}, "sites": [["Sr", "2b", 0, 0, 0], ["Y", "2c", "1/3", "2/3", 0.25], ["I", "2d", "2/3", "1/3", 0.25], ["O", "12i", 0.0503, 0.3965, 0.6443]], "relaxed_in": "r²SCAN", "starting_structure": "a calculated one from the Alexandria database"}, "values": {"mean_charges_e": {"Sr": 1.71, "Y": 2.27, "I": 3.66, "O": -1.27}, "mean_basin_volumes_Å3": {"Sr": 18.0, "Y": 13.1, "I": 8.4, "O": 16.4}}, "ground_state": {"method": "r²SCAN", "program": "our DFT code", "energy_above_hull_meV_per_atom": 21, "magnetic_order": "none"}, "run_times": {"this_property": ["Our DFT code, r²SCAN single point with Bader charges (18 atoms, 196 k-points): 30 s on 4 vCPUs (Intel Xeon)."]}}